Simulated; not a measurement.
{"formula": "Na3Sn2ClF6", "space_group": "R-3c", "property": "relaxed structure and formation energy", "method": {"name": "r²SCAN", "program": "dft", "known_error": "On oxides and halides in our tests, it missed measured formation enthalpies by 0.07 eV per atom and volumes by 1% on average. Its competing phases and elements may have used one too. Put on one zero, their energies agreed within 0.13 meV per atom in nine of ten, but about one magnetic run in fifty ended in another state."}, "notes": ["A learned potential took the relaxation's first steps, and DFT finished it. No distortion of lower symmetry was looked for, except any that an order of spins or orbitals brings, so the crystal may be unstable against one.", "The values with spin–orbit coupling rest on a further run, with no atom moved. All the others leave it out.", "The hull is built from a list of measured and predicted phases of these elements, in the same method. Most of those were relaxed by a learned potential and then loosely by DFT, which in a few left the potential's cell as it was.", "A label such as Na1 counts that element's sites, in the structure's order.", "The formation energy is relative to bcc Na, grey Sn, Cl₂ molecules and F₂ molecules.", "Our list of phases has no other structure of this formula, so none was compared.", "The gap of a halide in r²SCAN is typically 25 to 35% too narrow, by our tests."], "values": {"formation_energy_eV_per_atom": -2.573, "energy_above_hull_meV_per_atom": 0, "cohesive_energy_eV_per_atom": 3.93, "band_gap_eV": 3.66, "gap_is_direct": false, "least_direct_gap_eV": 3.88, "density_g_per_cm3": 3.73, "volume_Å3_per_atom": 16.93, "magnetic_order": "none", "formation_energy_with_spin_orbit_eV_per_atom": -2.568, "band_gap_with_spin_orbit_eV": 3.64, "least_direct_gap_with_spin_orbit_eV": 3.86, "dimensions_of_bonding": 3, "is_polar": false, "nearest_neighbours_Å": {"Sn–F": 2.08, "Na–F": 2.27, "Na–Cl": 2.82}, "neighbours": {"Na1": "6 F at 2.27 Å [NaF₆ octahedron, angles 83 to 97°]", "Na2": "6 F (3 at 2.31 and 3 at 2.45 Å) and 1 Cl at 2.82 Å", "Sn": "3 F at 2.08 Å [SnF₃ trigonal pyramid]", "Cl": "2 Na at 2.82 Å (180° apart)", "F": "1 Sn at 2.08 Å and 3 Na (1 at 2.27, 1 at 2.31 and 1 at 2.45 Å)"}, "shortest_distances_of_other_pairs_Å": {"Na–Sn": 3.28, "Na–Na": 3.39, "Sn–Sn": 3.93}, "lowest_mixture_of_other_formulas": [{"formula": "Na4Sn3F10", "space_group": "C2/c", "share_of_atoms": 0.567, "formation_energy_eV_per_atom": -2.701, "structure_is_from": "the Materials Project"}, {"formula": "NaSn2F5", "space_group": "P4_2/nbc", "share_of_atoms": 0.267, "formation_energy_eV_per_atom": -2.584, "structure_is_from": "the Materials Project"}, {"formula": "NaCl", "space_group": "Fm-3m", "share_of_atoms": 0.167, "formation_energy_eV_per_atom": -2.098, "structure_is_from": "the Materials Project"}], "energy_above_that_mixture_meV_per_atom": -4}, "measured": ["Measured: band gap 3.88 eV (UV-vis-NIR diffuse reflectance).", "Measured: optical gap 3.88 eV (UV-vis-NIR diffuse reflectance edge)."], "structure": {"cell": {"a": 5.722, "c": 42.993}, "sites": [["Na", "6b", 0, 0, 0], ["Na", "12c", 0, 0, 0.1844], ["Sn", "12c", 0, 0, 0.1081], ["Cl", "6a", 0, 0, 0.25], ["F", "36f", 0.0434, 0.418, 0.3069]], "relaxed_in": "r²SCAN", "before_relaxation": {"source": "a calculated one from the Materials Cloud three-dimensional crystals database, as copied in the data set Massive Atomic Diversity", "space_group": "R-3c", "cell": {"a": 5.726, "c": 43.025}, "sites": [["Na", "6b", 0, 0, 0], ["Na", "12c", 0, 0, 0.1845], ["Sn", "12c", 0, 0, 0.1072], ["Cl", "6a", 0, 0, 0.25], ["F", "36f", 0.0418, 0.4178, 0.3062]]}}, "notes_on_the_results": {"notes": ["Through its 6 F, Na1 shares edges with 6 Na, and corners with 6 Sn. Through its 1 Cl and 6 F, Na2 shares a face with 1 Sn, edges with 6 Na, and corners with 1 Na and 3 Sn. Through its 3 F, Sn shares a face with 1 Na, and corners with 6 Na.", "No moments survive from a start with parallel spins.", "The band gap is indirect, from the zone-boundary point k = (0, 0.5, 1) to a point near k = (0.32, 0.33, 1.12). The least direct gap lies at a point near k = (0.27, 0.37, 0.93). Here k is in the reciprocal axes of the conventional cell."]}, "run_times": {"relaxation_and_ground_state": ["The learned potential PET-MAD, first guess at the structure, which DFT may not use (24 atoms): 10 s on 4 vCPUs (Intel Xeon).", "r²SCAN single point, 3 runs (24 atoms): from 11 s (16 k-points) to 14 s (32 k-points, spin-polarised) on 4 vCPUs (AMD EPYC), summing to 38 s.", "r²SCAN relaxation (24 atoms, 32 k-points, 4 steps): 5 s on 16 vCPUs (AMD EPYC).", "r²SCAN single point with band energies, 4 runs (24 atoms, 32 k-points): from 7 s (bands at 42 k-points) to 19 s (bands at 54 k-points) on 16 vCPUs (AMD EPYC), summing to 42 s.", "r²SCAN+SOC single point with band energies (24 atoms, 16 k-points, bands at 8 k-points): 12 s on 16 vCPUs (Intel Xeon).", "Together these used 19 vCPU-minutes."]}}